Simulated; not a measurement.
{"formula": "Mg2Rh12B7", "space_group": "P-6", "property": "relaxed structure and formation energy", "method": {"name": "r²SCAN", "program": "dft", "known_error": "On alloys and other crystals with few anions or none in our tests, it missed measured formation enthalpies by 0.05 eV per atom and volumes by 1.5% on average. Its competing phases and elements may have used any of our builds. Put on one zero, their energies agreed within 0.13 meV per atom in nine of ten, but about one magnetic run in fifty ended in another state."}, "notes": ["A learned potential took the relaxation's first steps, and DFT finished it. No distortion of lower symmetry was looked for, except any that an order of spins or orbitals brings, so the crystal may be unstable against one.", "The hull is built from a list of measured and predicted phases of these elements, in the same method. Most of those were relaxed by a learned potential and then loosely by DFT, which in a few left the potential's cell as it was.", "In our tests the cohesive energies of 22 transition metals missed by 0.4 eV per atom on average, and a compound carries its elements' errors in proportion.", "The states at the Fermi level are averaged over about 0.1 eV.", "A label such as Mg1 counts that element's sites, in the structure's order.", "The formation energy is relative to hcp Mg, fcc Rh and α-rhombohedral B.", "Our list of phases has no other structure of this formula, so none was compared."], "values": {"formation_energy_eV_per_atom": -0.369, "energy_above_hull_meV_per_atom": 76, "cohesive_energy_eV_per_atom": 5.7, "band_gap_eV": 0.0, "states_at_fermi_level_per_eV_per_atom": 0.38, "unenhanced_sommerfeld_coefficient_mJ_per_K2_per_mol_of_atoms": 0.9, "density_g_per_cm3": 9.11, "volume_Å3_per_atom": 11.79, "magnetic_order": "none", "dimensions_of_bonding": 3, "is_polar": false, "nearest_neighbours_Å": {"Rh–B": 2.05, "Mg–Rh": 2.7}, "neighbours": {"Mg1": "9 Rh (6 at 2.82 and 3 at 2.89 Å) and 6 B at 2.96 Å [MgB₆ trigonal prism; 3 more B at 3.35 Å]", "Mg2": "9 Rh (6 at 2.70 and 3 at 3.07 Å) and 6 B at 2.89 Å [MgB₆ trigonal prism]", "Rh1": "4 B (1 at 2.05, 1 at 2.09 and 2 at 2.55 Å, the nearest two 132° apart), 5 Rh (1 at 2.56, 2 at 2.74 and 2 at 2.77 Å) and 2 Mg at 2.70 Å [RhB₄ tetrahedron, uneven bonds, angles 96 to 132°]", "Rh2": "4 B (1 at 2.09, 1 at 2.13 and 2 at 2.20 Å), 7 Rh (1 at 2.56 and 6 at 2.70 Å) and 1 Mg at 2.89 Å [RhB₄ tetrahedron, angles 102 to 119°]", "Rh3": "4 B (1 at 2.09, 1 at 2.27 and 2 at 2.28 Å), 5 Rh (2 at 2.70, 2 at 2.74 and 1 at 2.78 Å) and 3 Mg (2 at 2.82 and 1 at 3.07 Å) [RhB₄ tetrahedron, angles 100 to 129°]", "Rh4": "5 B (1 at 2.09, 2 at 2.48 and 2 at 2.66 Å) and 9 Rh (4 at 2.70, 2 at 2.77 and 3 at 2.78 Å) [1 more B at 3.04 Å]", "B1": "9 Rh (3 at 2.13 and 6 at 2.48 Å)", "B2 and B3": "7 Rh (5 at 2.05 to 2.28 and 2 at 2.55 to 2.66 Å) and 2 Mg at 2.89 to 2.96 Å"}, "shortest_distances_of_other_pairs_Å": {"Mg–Mg": 3.79}, "lowest_mixture_of_other_formulas": [{"formula": "Mg2Rh5B3", "space_group": "P4/mbm", "share_of_atoms": 0.476, "formation_energy_eV_per_atom": -0.557, "structure_is_by_analogy": true}, {"formula": "Rh2B", "space_group": "P2_1/m", "share_of_atoms": 0.286, "formation_energy_eV_per_atom": -0.316, "structure_is_from": "our own calculations"}, {"formula": "Rh3B2", "space_group": "P6_3/mmc", "share_of_atoms": 0.238, "formation_energy_eV_per_atom": -0.376, "structure_is_from": "our own calculations"}], "energy_above_that_mixture_meV_per_atom": 76}, "structure": {"cell": {"a": 8.687, "c": 3.789}, "sites": [["Mg", "1a", 0, 0, 0], ["Mg", "1d", "1/3", "2/3", 0.5], ["Rh", "3j", 0.1165, 0.4402, 0], ["Rh", "3j", 0.3843, 0.2035, 0], ["Rh", "3k", 0.0658, 0.7999, 0.5], ["Rh", "3k", 0.5511, 0.1201, 0.5], ["B", "1e", "2/3", "1/3", 0], ["B", "3j", 0.0782, 0.6596, 0], ["B", "3k", 0.2855, 0.0575, 0.5]], "relaxed_in": "r²SCAN", "before_relaxation": {"source": "a calculated one from the Alexandria database", "space_group": "P-6", "cell": {"a": 8.75, "c": 3.821}, "sites": [["Mg", "1a", 0, 0, 0], ["Mg", "1d", "1/3", "2/3", 0.5], ["Rh", "3j", 0.1193, 0.4407, 0], ["Rh", "3j", 0.3848, 0.2021, 0], ["Rh", "3k", 0.0633, 0.8021, 0.5], ["Rh", "3k", 0.5518, 0.1175, 0.5], ["B", "1e", "2/3", "1/3", 0], ["B", "3j", 0.0751, 0.657, 0], ["B", "3k", 0.2874, 0.0564, 0.5]]}}, "notes_on_the_results": {"notes": ["No lower state came from starting with parallel or opposed spins."]}, "run_times": {"relaxation_and_ground_state": ["The learned potential PET-MAD, first guess at the structure, which DFT may not use (21 atoms): 18 s on 4 vCPUs (AMD EPYC).", "r²SCAN single point, 3 runs (21 atoms): from 19 s (144 k-points, light settings) to 59 s (54 k-points, spin-polarised) on 4 vCPUs (Intel Xeon), summing to 1.9 min.", "r²SCAN single point, 9 runs: from 7 s (21 atoms, 144 k-points, spin-polarised, light settings) to 2.0 min (42 atoms, 72 k-points, spin-polarised, light settings) on 16 vCPUs, summing to 5.8 min.", "r²SCAN relaxation (21 atoms, 250 k-points, 6 steps): 11 s on 16 vCPUs (AMD EPYC).", "r²SCAN single point with band energies (21 atoms, 275 k-points, bands at 132 k-points): 56 s on 16 vCPUs (Intel Xeon).", "Together these used 2.0 vCPU-hours."]}}